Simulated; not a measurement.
{"material": "amorphous SiO₂/largely crystalline HfO₂ with an oxide layer of 50% Al and 50% Dy", "family": "dipole layers between amorphous silica and largely crystalline hafnia", "design": {"dopant": "Al", "codopant": "Dy", "share": 50}, "added_cations_1e14_per_cm2": {"Al": 3.63, "Dy": 3.63}, "method": "Learned potentials made this structure. NEP89 quenched the two films, and PET-MAD relaxed them, and then, with every mass set to 25 u, melted the middle of the stack at 5000 K, held it at 3200 K for 4.5 ps, cooled it to 1400 K in 9 ps and then to 100 K, and relaxed it. r²SCAN in our DFT code at 500 eV (PAW, Γ point, dipole correction) then relaxed it for up to 12 steps, towards 0.12 eV/Å. Atoms tagged 0 stayed where the potentials put them, and those tagged 2 moved as one body. The undoped stacks' and crystalline oxides' values were calculated beforehand in our DFT code, with the same PAW files. A threshold shift is the vacuum step of a blank, which is the same stack with a layer of HfO₂, less this stack's. The learned potential is poor for open 4f shells, so it melted Y in place of Dy, and only the DFT relaxation tells the two apart. There Dy is trivalent, with its 4f electrons held in the core, so their levels are left out of the gap.", "check_against_measurements": "This method missed its check: for six elements, differences between mean shifts were 0.32 V off, where 0.25 was allowed and predicting no change gives 0.44. That supports a large change's direction, and not its size. The other quantities are unchecked. Measured with Al alone, in other stacks: +40 mV for each 10¹⁴/cm² (Suarez-Segovia et al., IEEE Electron Device Letters), and +0.12 V for 0.56 nm of its oxide (Zheng et al., IEEE Transactions on Electron Devices, 2022). Measured with Dy alone, in other stacks: about −0.25 V from a 1 nm cap, of which an unknown share reached the interface (Van Elshocht et al., Journal of Vacuum Science and Technology B 27, 209, 2009).", "limits": "There is no silicon channel, gate metal or fixed charge, and the layer was put at the interface by hand. The potentials have no explicit long-range electrostatics. PET-MAD's energies favour large dipoles more than r²SCAN's do, so it probably exaggerates differences between layers. The slab's free faces can set its gap. The melt's height is fixed by an assumed volume for each oxide, which the added thickness mostly repeats.", "note": "This is one small glass. Its step scatters from glass to glass by 0.6 to 1.2 V, depending on the layer, so only the mean of many is a prediction. A state's shares are as our DFT code divides it among the atoms, and another division would give other shares.", "caution": "Some of these results are doubtful; see the notes after them.", "zero_of_the_shifts": "The blank only adds HfO₂ to HfO₂, which should shift nothing, yet its vacuum step lies 0.26 ± 0.05 V from that of the stack with no layer, for an unknown cause. So the zero of these shifts is unsure by about that much, and those from the blank were mostly more negative than the measured ones. This layer's mean shift is negative from the blank and positive from the stack with no layer, so the calculation doesn't show which way it moves a threshold.", "threshold_shift_of_all_cells_V": {"mean": -0.203, "standard_error": 0.077, "cells": 127, "mean_from_the_stack_with_no_layer": 0.067}, "r2SCAN": {"vacuum_step_hafnia_less_silica_eV": -1.064, "slab_gap_eV": 4.418, "highest_filled_state_shares": {"O": 0.95, "Si": 0.0, "Hf": 0.01, "Al": 0.02, "Dy": 0.02}, "lowest_empty_state_shares": {"O": 0.4, "Si": 0.0, "Hf": 0.6, "Al": 0.0, "Dy": 0.0}, "threshold_shift_V": 0.057, "largest_force_left_eV_per_angstrom": 0.118, "dopants": {"Al": {"effective_coordination_number": 4.13, "oxygen_bond_angstrom": 1.779, "share_of_its_oxygens_on_Si": 0.33, "share_of_its_oxygens_on_Hf": 0.4}, "Dy": {"effective_coordination_number": 4.67, "oxygen_bond_angstrom": 2.226, "share_of_its_oxygens_on_Si": 0.35, "share_of_its_oxygens_on_Hf": 0.47}}, "Si_O_Si_bridges": 43, "oxygens_on_one_Si": 10, "O_O_bonds": 0}, "structure_from_the_learned_potentials": {"cell_angstrom": [10.5, 10.5, 28.0], "elements": "O Si O Si O O O O O O Si O Si O O O O Si O Si O O O Si O O Si O O O O Si Si Si O O Si O Si O O O O O O O Si Si Si O Si O Si Si O Si O O O O Si O Si Si O O O O O O Si O O Hf O O Hf Hf Hf Hf O Hf O O Hf O Hf Hf Hf Hf O Hf O O O Hf O O Hf Hf O O O O O O O O O O O Hf Hf O O O O O Hf O Hf Hf O Hf Hf O O O Hf O O O O O O O Hf O O O O O O O Al O Al O Dy Al Dy O Dy Al O O O O O O O O O Dy", "tags": "01110011101001001010010001100110000011100011000111010000011110111111101121121222211212222111122112211222212212121121222121121112222112111112121111111111111111111111", "positions_angstrom": [[3.092, 1.121, 7.66], [2.009, 9.809, 11.217], [5.397, 5.73, 9.715], [7.414, 8.317, 11.121], [2.183, 6.984, 5.869], [3.866, 6.94, 7.91], [1.856, 2.244, 9.617], [0.056, 6.277, 10.645], [7.681, 2.969, 13.111], [9.058, 6.115, 8.578], [7.866, 3.123, 14.719], [5.565, 9.463, 7.502], [1.804, 0.98, 8.626], [2.371, 8.149, 11.528], [3.583, 2.873, 5.846], [0.832, 9.074, 6.508], [8.554, 4.684, 10.567], [8.568, 6.41, 7.068], [1.984, 10.173, 9.623], [7.041, 9.083, 8.064], [3.903, 4.361, 8.143], [3.118, 0.145, 12.042], [1.005, 6.893, 8.181], [4.42, 4.039, 6.629], [9.868, 6.897, 6.179], [7.105, 6.642, 11.322], [6.572, 2.847, 11.942], [9.535, 0.22, 5.5], [8.294, 2.97, 8.129], [0.846, 3.784, 11.494], [1.238, 1.702, 15.81], [8.001, 0.454, 6.032], [0.483, 0.132, 6.234], [3.167, 1.306, 6.055], [6.786, 10.088, 5.294], [8.024, 4.979, 6.445], [2.946, 6.64, 11.598], [9.344, 6.013, 12.899], [9.012, 6.125, 11.319], [7.524, 7.674, 7.31], [7.779, 2.079, 5.854], [0.487, 0.898, 7.681], [7.021, 8.873, 9.661], [5.878, 4.333, 11.94], [7.997, 10.326, 7.562], [5.934, 3.531, 6.836], [3.774, 6.914, 6.265], [8.425, 3.229, 9.755], [0.656, 3.215, 10.016], [3.862, 1.366, 14.325], [7.532, 3.424, 6.778], [4.526, 6.629, 11.985], [3.947, 5.738, 9.016], [5.308, 9.598, 5.905], [4.627, 8.132, 5.554], [0.841, 7.464, 6.657], [4.285, 0.281, 5.488], [7.178, 2.538, 10.47], [6.684, 9.108, 12.278], [9.777, 2.399, 10.056], [0.197, 2.357, 14.729], [4.343, 5.45, 5.801], [0.105, 5.923, 9.079], [5.719, 5.759, 11.295], [1.286, 3.468, 14.043], [0.614, 9.885, 11.964], [0.575, 4.389, 8.894], [2.823, 5.883, 10.158], [9.098, 8.535, 14.287], [1.712, 0.873, 5.423], [1.893, 4.088, 12.648], [7.407, 1.696, 15.388], [3.618, 3.359, 20.699], [8.721, 10.286, 15.207], [0.092, 3.514, 17.269], [8.819, 8.606, 22.653], [6.479, 1.585, 17.407], [10.116, 3.354, 22.282], [2.204, 8.607, 21.181], [4.868, 3.355, 22.283], [6.339, 10.355, 20.891], [9.146, 3.314, 18.666], [4.41, 8.39, 14.329], [8.868, 6.854, 20.696], [1.099, 8.485, 16.961], [8.818, 1.608, 22.653], [10.115, 6.854, 22.281], [10.117, 10.354, 22.282], [7.453, 1.605, 21.178], [3.793, 6.919, 18.544], [1.345, 8.504, 14.901], [3.914, 3.351, 18.615], [3.258, 3.269, 12.48], [8.868, 10.354, 20.696], [3.57, 8.608, 22.657], [6.488, 5.024, 17.284], [2.476, 8.587, 19.037], [3.569, 5.112, 22.657], [2.203, 5.108, 21.182], [6.402, 8.698, 17.251], [7.656, 6.828, 16.982], [0.76, 5.105, 22.704], [3.569, 1.608, 22.656], [8.819, 5.107, 22.654], [1.09, 6.857, 20.893], [6.427, 6.865, 14.167], [8.869, 3.355, 20.695], [6.012, 8.604, 22.701], [4.974, 5.136, 18.645], [6.341, 3.354, 20.893], [2.433, 1.625, 18.853], [4.867, 10.354, 22.283], [3.759, 10.317, 18.522], [2.391, 6.812, 17.088], [6.011, 1.605, 22.704], [10.217, 5.218, 19.008], [1.09, 3.355, 20.894], [1.09, 10.357, 20.893], [7.454, 5.105, 21.178], [7.768, 1.546, 19.082], [2.202, 1.606, 21.182], [9.041, 6.864, 18.56], [10.291, 1.481, 18.536], [7.453, 8.606, 21.178], [9.21, 10.269, 18.586], [2.477, 5.158, 19.112], [5.199, 10.426, 17.017], [3.618, 10.356, 20.698], [4.866, 6.854, 22.282], [6.339, 6.855, 20.891], [3.619, 6.858, 20.697], [5.174, 3.253, 16.862], [6.848, 9.297, 15.238], [0.761, 8.605, 22.705], [7.672, 5.194, 19.009], [4.988, 1.626, 18.853], [1.134, 5.207, 17.58], [10.092, 9.915, 16.628], [2.516, 3.564, 17.144], [0.761, 1.604, 22.706], [3.952, 5.268, 14.782], [6.011, 5.104, 22.704], [10.289, 8.507, 18.684], [2.54, 9.968, 16.909], [3.904, 1.611, 12.589], [10.301, 6.629, 16.784], [4.794, 6.722, 14.954], [7.698, 8.57, 18.96], [2.982, 9.962, 14.759], [6.123, 8.578, 13.832], [8.439, 6.417, 14.858], [9.462, 3.416, 14.975], [0.227, 8.064, 12.968], [1.213, 2.091, 17.545], [9.927, 1.061, 14.142], [5.538, 1.685, 12.158], [7.181, 4.528, 15.25], [2.077, 5.748, 12.66], [7.664, 3.34, 17.384], [8.981, 7.929, 11.228], [7.758, 10.397, 17.182], [5.165, 6.935, 16.73], [4.982, 8.589, 18.715], [3.544, 3.31, 15.207]]}, "structure_after_r2SCAN": {"cell_angstrom": [10.5, 10.5, 28.0], "elements": "O Si O Si O O O O O O Si O Si O O O O Si O Si O O O Si O O Si O O O O Si Si Si O O Si O Si O O O O O O O Si Si Si O Si O Si Si O Si O O O O Si O Si Si O O O O O O Si O O Hf O O Hf Hf Hf Hf O Hf O O Hf O Hf Hf Hf Hf O Hf O O O Hf O O Hf Hf O O O O O O O O O O O Hf Hf O O O O O Hf O Hf Hf O Hf Hf O O O Hf O O O O O O O Hf O O O O O O O Al O Al O Dy Al Dy O Dy Al O O O O O O O O O Dy", "tags": "01110011101001001010010001100110000011100011000111010000011110111111101121121222211212222111122112211222212212121121222121121112222112111112121111111111111111111111", "positions_angstrom": [[3.092, 1.121, 7.66], [1.947, 9.815, 11.235], [5.388, 5.743, 9.724], [7.364, 8.319, 11.136], [2.183, 6.984, 5.869], [3.866, 6.94, 7.91], [1.836, 2.252, 9.61], [0.024, 6.294, 10.659], [7.572, 2.947, 13.133], [9.058, 6.115, 8.578], [7.738, 3.137, 14.74], [5.565, 9.463, 7.502], [1.804, 0.98, 8.626], [2.353, 8.17, 11.522], [3.583, 2.873, 5.846], [0.832, 9.074, 6.508], [8.518, 4.702, 10.572], [8.568, 6.41, 7.068], [1.973, 10.189, 9.638], [7.041, 9.083, 8.064], [3.903, 4.361, 8.143], [2.988, 0.188, 12.117], [1.005, 6.893, 8.181], [4.42, 4.039, 6.629], [9.868, 6.897, 6.179], [7.058, 6.647, 11.353], [6.493, 2.846, 11.933], [9.535, 0.22, 5.5], [8.294, 2.97, 8.129], [0.827, 3.791, 11.491], [1.141, 1.762, 15.829], [8.001, 0.454, 6.032], [0.483, 0.132, 6.234], [3.167, 1.306, 6.055], [6.786, 10.088, 5.294], [8.024, 4.979, 6.445], [2.898, 6.655, 11.593], [9.286, 6.027, 12.925], [8.978, 6.135, 11.335], [7.524, 7.674, 7.31], [7.779, 2.079, 5.854], [0.487, 0.898, 7.681], [7.002, 8.873, 9.663], [5.821, 4.34, 11.941], [7.997, 10.326, 7.562], [5.934, 3.531, 6.836], [3.774, 6.914, 6.265], [8.401, 3.242, 9.766], [0.636, 3.22, 10.018], [3.81, 1.403, 14.37], [7.532, 3.424, 6.778], [4.475, 6.636, 11.994], [3.947, 5.738, 9.016], [5.308, 9.598, 5.905], [4.627, 8.132, 5.554], [0.841, 7.464, 6.657], [4.285, 0.281, 5.488], [7.146, 2.556, 10.476], [6.613, 9.098, 12.292], [9.752, 2.412, 10.072], [0.08, 2.396, 14.748], [4.343, 5.45, 5.801], [0.097, 5.937, 9.094], [5.673, 5.771, 11.311], [1.149, 3.524, 14.06], [0.523, 9.843, 11.933], [0.566, 4.402, 8.907], [2.809, 5.889, 10.152], [9.002, 8.556, 14.305], [1.712, 0.873, 5.423], [1.817, 4.129, 12.682], [7.274, 1.719, 15.419], [3.483, 3.395, 20.739], [8.602, 10.308, 15.234], [-0.042, 3.548, 17.311], [8.683, 8.642, 22.693], [6.35, 1.61, 17.44], [9.98, 3.39, 22.322], [2.069, 8.643, 21.221], [4.732, 3.391, 22.323], [6.204, 10.391, 20.931], [9.01, 3.349, 18.704], [4.303, 8.414, 14.351], [8.732, 6.89, 20.736], [0.974, 8.519, 16.988], [8.683, 1.644, 22.693], [9.98, 6.89, 22.321], [9.981, 10.39, 22.322], [7.317, 1.641, 21.218], [3.667, 6.956, 18.589], [1.243, 8.546, 14.934], [3.783, 3.388, 18.653], [3.185, 3.306, 12.576], [8.732, 10.39, 20.736], [3.434, 8.644, 22.697], [6.361, 5.053, 17.316], [2.356, 8.63, 19.081], [3.434, 5.148, 22.698], [2.068, 5.144, 21.222], [6.277, 8.724, 17.282], [7.529, 6.848, 17.008], [0.624, 5.141, 22.744], [3.434, 1.644, 22.696], [8.684, 5.143, 22.694], [0.955, 6.893, 20.933], [6.313, 6.886, 14.209], [8.734, 3.391, 20.735], [5.877, 8.64, 22.742], [4.848, 5.173, 18.674], [6.205, 3.39, 20.933], [2.296, 1.665, 18.883], [4.731, 10.39, 22.323], [3.632, 10.346, 18.562], [2.26, 6.851, 17.145], [5.876, 1.641, 22.744], [10.09, 5.259, 19.049], [0.954, 3.391, 20.934], [0.955, 10.393, 20.933], [7.318, 5.141, 21.218], [7.639, 1.576, 19.115], [2.067, 1.642, 21.222], [8.913, 6.901, 18.593], [10.163, 1.507, 18.558], [7.317, 8.642, 21.218], [9.08, 10.301, 18.621], [2.347, 5.189, 19.151], [5.073, 10.453, 17.054], [3.483, 10.392, 20.738], [4.731, 6.89, 22.322], [6.204, 6.891, 20.931], [3.483, 6.894, 20.738], [5.041, 3.284, 16.897], [6.733, 9.315, 15.26], [0.626, 8.641, 22.746], [7.543, 5.222, 19.04], [4.858, 1.664, 18.889], [1.001, 5.244, 17.623], [9.967, 9.947, 16.654], [2.387, 3.605, 17.183], [0.626, 1.64, 22.746], [3.811, 5.312, 14.82], [5.876, 5.14, 22.744], [10.163, 8.538, 18.715], [2.421, 9.996, 16.942], [3.821, 1.64, 12.637], [10.166, 6.666, 16.812], [4.674, 6.75, 14.986], [7.571, 8.605, 18.991], [2.902, 10.003, 14.808], [6.02, 8.591, 13.847], [8.331, 6.44, 14.88], [9.334, 3.437, 15.0], [0.164, 8.066, 13.011], [1.082, 2.131, 17.574], [9.82, 1.083, 14.177], [5.429, 1.699, 12.105], [7.05, 4.538, 15.264], [2.002, 5.786, 12.654], [7.541, 3.372, 17.416], [8.929, 7.931, 11.248], [7.636, 10.428, 17.21], [5.031, 6.976, 16.761], [4.862, 8.621, 18.751], [3.417, 3.342, 15.252]]}, "notes_on_the_results": {"known_limit": "Where our DFT code holds a lanthanide's 4f shell in the core, it uses pslibrary's PAW files with an added f projector. That projector was set by agreement with VASP, so a repeat in VASP isn't wholly independent. "}, "run_times": ["melt and quench of 2 cells with the learned potential PET-MAD, 64 runs (164 atoms): 2,225 to 6,183 s each on 4 vCPUs (AMD EPYC, Intel Xeon).", "r²SCAN relaxation in our DFT code, 128 runs (164 atoms): 113 to 864 s each on 16 vCPUs (AMD EPYC, Intel Xeon).", "HSE06 single point in our DFT code, 4 runs (164 atoms): 510 to 821 s each on 16 vCPUs (AMD EPYC, Intel Xeon)."]}